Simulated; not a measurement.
{"formula": "NbMnFeSn", "space_group": "F-43m", "property": "Bader charges", "method": {"name": "r²SCAN, with Bader's analysis of the density", "program": "our DFT code", "known_error": "In our tests on over 100 crystals, our DFT code's and VASP's mean charges of an element differed by 0.01 e in the median, and by about 0.3 e at most, in perchlorates, where our DFT code's match a calculation with all the electrons."}, "notes": ["A Bader charge is not an oxidation state: in a salt it's usually smaller, and in an alloy it also counts how the atoms share the space.", "Our own script averages the atoms' charges, and gives any maximum of the density on a bond between two like atoms of a non-metal or metalloid to those atoms.", "Electrons between the atoms, as in an electride, count as an atom's unless the density has a maximum there.", "The values leave out spin–orbit coupling.", "The remaining notes are on the crystal's structure and ground state.", "r²SCAN puts the magnetic metals Cr, Fe and Co too low in energy beside many of their compounds, so one that has been made can seem unstable, most of all where that element is among its competing phases.", "r²SCAN can give a metal moments that are too large, or that the real one lacks, and can choose the wrong order."], "caution": "The crystal's structure or ground state is in some doubt; see the notes after the results.", "values": {"mean_charges_e": {"Nb": 0.61, "Mn": -0.04, "Fe": -0.23, "Sn": -0.34}, "mean_basin_volumes_Å3": {"Nb": 15.8, "Mn": 13.3, "Fe": 13.6, "Sn": 19.4}}, "structure": {"cell": {"a": 6.283}, "sites": [["Nb", "4a", 0, 0, 0], ["Mn", "4c", 0.25, 0.25, 0.25], ["Fe", "4d", 0.75, 0.75, 0.75], ["Sn", "4b", 0.5, 0.5, 0.5]], "relaxed_in": "r²SCAN", "starting_structure": "a calculated one from the Alexandria database"}, "ground_state": {"method": "r²SCAN", "program": "our DFT code", "energy_above_hull_meV_per_atom": 110, "magnetic_order": "antiferromagnetic"}, "notes_on_the_results": {"notes": ["The remaining notes are on the crystal's structure and ground state.", "In its magnetic order, a distortion strains the crystal by up to 0.8%, which is averaged out in the structure that is given."]}, "run_times": {"this_property": ["Our DFT code, r²SCAN single point with Bader charges (8 atoms, 1,728 k-points, spin-polarised): 47 s on 16 vCPUs (AMD EPYC)."]}}